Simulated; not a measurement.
{"formula": "Hf6MnRu5", "space_group": "Immm", "property": "electric field gradients and quadrupole couplings", "method": {"name": "r²SCAN", "program": "dft", "known_error": "In our tests on 74 crystals, 83 quadrupole couplings of various elements lay typically 10% from the measured ones, and within 25% four times in five, though small ones can be far off."}, "notes": ["The gradients are for atoms at rest. Vzz is the tensor's principal value of largest size. A coupling is the size of eQVzz/h, for the isotope's tabulated quadrupole moment Q (Stone, IAEA, INDC(NDS)-0833, 2021). A site's number counts its element's sites in the structure's order.", "Spin–orbit coupling is left out, which can move the gradients at and beside Hf. In our tests it moved some heavy elements' by next to nothing, and Bi's in Bi₂Se₃ by over half."], "values": {"sites": {"Hf1": {"Vzz_1e21_V_per_m2": -1.1, "asymmetry": 0.07, "isotope": "177Hf", "quadrupole_coupling_size_MHz": 89.8, "highest_NQR_line_MHz": 19.2}, "Hf2": {"Vzz_1e21_V_per_m2": 1.52, "asymmetry": 0.44, "isotope": "177Hf", "quadrupole_coupling_size_MHz": 124, "highest_NQR_line_MHz": 26.0}, "Mn": {"Vzz_1e21_V_per_m2": -0.76, "asymmetry": 0.47, "Vzz_axis": "along b", "isotope": "55Mn", "quadrupole_coupling_size_MHz": 6.05, "highest_NQR_line_MHz": 1.75}, "Ru1": {"Vzz_1e21_V_per_m2": -2.92, "asymmetry": 0.29, "isotope": "101Ru", "quadrupole_coupling_size_MHz": 32.4, "highest_NQR_line_MHz": 9.57}, "Ru2": {"Vzz_1e21_V_per_m2": 1.51, "asymmetry": 0.25, "isotope": "101Ru", "quadrupole_coupling_size_MHz": 16.8, "highest_NQR_line_MHz": 4.98}, "Ru3": {"Vzz_1e21_V_per_m2": 0.74, "asymmetry": 0.45, "isotope": "101Ru", "quadrupole_coupling_size_MHz": 8.18, "highest_NQR_line_MHz": 2.37}}}, "structure": {"cell": {"a": 4.549, "b": 6.434, "c": 13.64}, "sites": [["Hf", "4g", 0, 0.2456, 0], ["Hf", "8l", 0, 0.2523, 0.3353], ["Mn", "2b", 0, 0.5, 0.5], ["Ru", "2c", 0.5, 0.5, 0], ["Ru", "4i", 0, 0, 0.167], ["Ru", "4j", 0.5, 0, 0.3332]], "relaxed_in": "r²SCAN", "starting_structure": "a calculated one from the Alexandria database"}, "ground_state": {"method": "r²SCAN", "program": "dft", "energy_above_hull_meV_per_atom": 19, "magnetic_order": "none"}, "notes_on_the_results": {"notes": ["By Löwdin's projections, Mn's d orbitals hold 6.04 electrons, and dxy + dx²−y² − (dxz + dyz)/2 − dz² is −0.02, with z along the axis of Vzz. These counts move charge from anions to cations, so they compare only between sites with like neighbours, and to about 0.03 electron. A positive imbalance makes Vzz more positive, but uneven p orbitals, which aren't counted, often outweigh it.", "At Hf1, Hf2, Ru1, Ru2 and Ru3, a coarser mesh of k-points may change the gradient by up to a quarter, or by 0.04 × 10²¹ V/m² where it is small."]}, "run_times": {"this_property": ["r²SCAN single point with electric field gradients, 2 runs (12 atoms): 23 s (480 k-points) and 25 s (960 k-points) on 16 vCPUs.", "r²SCAN single point (12 atoms, 480 k-points): 18 s on 16 vCPUs (AMD EPYC).", "Together these used 18 vCPU-minutes."]}}